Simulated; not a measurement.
{"formula": "CuInSe2", "space_group": "I-42d", "property": "relaxed structure and ground state", "method": {"name": "rVV10", "program": "VASP 6.6.1", "in_general": "The crystal is relaxed with density functional theory in VASP, a plane-wave PAW code, using rVV10, a nonlocal van der Waals functional, with spin. DFT starts from a learned potential's guess (PET-MAD or PET-OMat) where that lies near the starting structure, and from the starting structure too where the guess goes far. A few collinear magnetic orders are tried wherever a moment survives, and the relaxation keeps the starting symmetry unless such an order lowers it. All this is at 0 K, for perfectly ordered crystals, without zero-point energy, spin–orbit coupling or a Hubbard U. VASP gives the energies, forces and stresses, and our own optimiser moves the atoms and the cell, with the stress corrected for the finite cutoff."}, "structure": {"cell": {"a": 5.903, "c": 11.89}, "sites": [["Cu", "4a", 0, 0, 0], ["In", "4b", 0, 0, 0.5], ["Se", "8d", 0.2177, 0.25, 0.125]], "relaxed_in": "rVV10", "starting_structure": "a measured one from the Crystallography Open Database", "before_relaxation": {"space_group": "I-42d", "cell": {"a": 5.784, "c": 11.621}, "sites": [["Cu", "4a", 0, 0, 0], ["In", "4b", 0, 0, 0.5], ["Se", "8d", 0.2274, 0.25, 0.125]]}}, "values": {"volume_Å3_per_atom": 25.9, "density_g_per_cm3": 5.39, "formation_energy_eV_per_atom": -0.398, "band_gap_eV": 0.0, "magnetic_order": "none"}, "measured": ["Measured at 293 K: a = 5.784 Å and c = 11.621 Å (Souilah et al., Journal of Solid State Chemistry, 2010; COD 1563481). The relaxed volume is 6.6% larger. In the measured cell, the relaxed fractional coordinates put every atom within 0.06 Å of its measured place."], "notes_on_the_results": {"notes": ["Relaxed CuInSe₂: space group I-42d, 8 atoms in the primitive cell, 25.90 Å³ per atom, 5.39 g/cm³", "Neighbours: Cu has 4 Se at 2.46 Å [CuSe₄ tetrahedron]. In has 4 Se at 2.68 Å [InSe₄ tetrahedron]. Se has 2 Cu at 2.46 Å and 2 In at 2.68 Å.", "Formation energy: −0.398 eV per atom, from fcc Cu (space group Fm-3m), fcc In (space group Fm-3m, not its usual form) and trigonal Se (space group P3_121).", "Magnetism: no moments. No lower state came from starting with parallel spins.", "Band gap (rVV10): none, or under 0.05 eV, as the valence and conduction bands touch or nearly do. They are at most 0.01 eV apart, and the search goes no further. The density of states at the Fermi level, averaged over about 0.1 eV, is under 0.02 per eV per atom."]}, "run_times": {"this_calculation": ["VASP, rVV10 single point, 4 runs (8 atoms): from 39 s (3×3×3 k-mesh, spin-polarised, light settings) to 65 s (147 k-points, spin-polarised, light settings) on 16 vCPUs (AMD EPYC), summing to 3.5 min.", "The learned potential PET-OMat, finite-difference Hessian to precondition DFT's relaxation (8 atoms): 19 s on 4 vCPUs (AMD EPYC).", "VASP, rVV10 relaxation (8 atoms, 5×5×5 k-mesh, 3 steps): 2.2 min on 16 vCPUs (AMD EPYC).", "VASP, rVV10 single point with band energies (8 atoms, 245 k-points, bands at 256 k-points): 4.2 min on 16 vCPUs (AMD EPYC).", "Together these used 2.7 vCPU-hours."]}}